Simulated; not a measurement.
{"formula": "Y6Zn2Bi", "space_group": "Immm", "property": "electric field gradients and quadrupole couplings", "method": {"name": "r²SCAN", "program": "dft", "known_error": "In our tests on 74 crystals, 83 quadrupole couplings of various elements lay typically 10% from the measured ones, and within 25% four times in five, though small ones can be far off."}, "notes": ["The gradients are for atoms at rest. Vzz is the tensor's principal value of largest size. A coupling is the size of eQVzz/h, for the isotope's tabulated quadrupole moment Q (Stone, IAEA, INDC(NDS)-0833, 2021, and for Bi arXiv:2503.19488). A site's number counts its element's sites in the structure's order. The gradients are calculated with harder PAW data than usual, which can change the gradients at elements other than Bi by about a tenth.", "Spin–orbit coupling is left out, which can move the gradients at and beside Bi. In our tests it moved some heavy elements' by next to nothing, and Bi's in Bi₂Se₃ by over half."], "caution": "Some of these results are doubtful; see the notes after them.", "values": {"sites": {"Y1": {"Vzz_1e21_V_per_m2": -3.19, "asymmetry": 0.33}, "Y2": {"Vzz_1e21_V_per_m2": -3.07, "asymmetry": 0.23}, "Y3": {"Vzz_1e21_V_per_m2": -9.58, "asymmetry": 0.99}, "Zn1": {"Vzz_1e21_V_per_m2": 7.73, "asymmetry": 0.26, "isotope": "67Zn", "quadrupole_coupling_size_MHz": 22.8, "highest_NQR_line_MHz": 6.75}, "Zn2": {"Vzz_1e21_V_per_m2": -3.31, "asymmetry": 0.86, "isotope": "67Zn", "quadrupole_coupling_size_MHz": 9.76, "highest_NQR_line_MHz": 2.64}, "Bi1": {"Vzz_1e21_V_per_m2": -12.7, "asymmetry": 0.05, "Vzz_axis": "along a", "isotope": "209Bi", "quadrupole_coupling_size_MHz": 129, "highest_NQR_line_MHz": 21.5}, "Bi2": {"Vzz_1e21_V_per_m2": 7.26, "asymmetry": 0.07, "Vzz_axis": "along a", "isotope": "209Bi", "quadrupole_coupling_size_MHz": 74.1, "highest_NQR_line_MHz": 12.3}}}, "structure": {"cell": {"a": 9.42, "b": 9.732, "c": 11.032}, "sites": [["Y", "8l", 0, 0.2967, 0.2244], ["Y", "8m", 0.1936, 0, 0.1817], ["Y", "8n", 0.2927, 0.3114, 0], ["Zn", "4g", 0, 0.1402, 0], ["Zn", "4i", 0, 0, 0.3842], ["Bi", "2b", 0, 0.5, 0.5], ["Bi", "2d", 0.5, 0, 0.5]], "relaxed_in": "r²SCAN", "starting_structure": "a calculated one from the Alexandria database"}, "ground_state": {"method": "r²SCAN", "program": "dft", "energy_above_hull_meV_per_atom": 72, "magnetic_order": "none"}, "notes_on_the_results": {"notes": ["By Löwdin's projections, Bi1's p orbital along the axis of Vzz holds 1.34 electrons, and the two across it 1.30 each on average; Bi2's p orbital along the axis of Vzz holds 1.26 electrons, and the two across it 1.29 each on average. These counts move charge from anions to cations, so they compare only between sites with like neighbours, and to about 0.03 electron. In our tests an imbalance of under 0.2 electron followed the gradient poorly.", "At Y1, Y2, Y3, Zn1 and Zn2, a coarser mesh of k-points may change the gradient by up to a quarter, or by 0.04 × 10²¹ V/m² where it is small.", "Where the asymmetry is near 1, Vzz's sign and axis say little."]}, "run_times": {"this_property": ["r²SCAN single point with electric field gradients, 2 runs (18 atoms, 800 eV cutoff): 54 s (192 k-points) and 2.4 min (384 k-points) on 16 vCPUs.", "r²SCAN single point (18 atoms, 192 k-points): 16 s on 16 vCPUs (AMD EPYC).", "Together these used 57 vCPU-minutes."]}}